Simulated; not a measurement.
{"formula": "Rb2ThBr4F2", "space_group": "C2/m", "property": "refractive index and optical absorption", "method": {"name": "r²SCAN+rVV10 by independent particles, moved to HSE06's gap, without excitons, local fields, phonons or spin–orbit coupling", "program": "dft", "known_error": "In our tests on 54 crystals with direct gaps over 1.2 eV, it missed the refractive index measured below the gap by 3% on average, while Abbe numbers were about a quarter too high, and absorption near the edge was often only half the measured."}, "notes": ["The onsets rest on HSE06's gap, which is too narrow in such halides, and leave out excitons, which lower a real edge and so take back part of that error. In our tests on five, that gap lay from 1.5 eV under the measured edge of absorption to 0.3 above it.", "Coordinates of k are in the reciprocal axes of the conventional cell.", "The remaining notes are on the crystal's structure and ground state.", "The gap of a halide in r²SCAN+rVV10 is typically 25 to 35% too narrow, by our tests."], "values": {"refractive_index_at_long_wavelengths": 1.72, "electronic_permittivity": 2.96, "refractive_index_at_589_nm": 1.75, "refractive_index_at_589_nm_by_polarisation": {"at 49° from c": 1.67, "at 38° from a": 1.77, "along b": 1.8}, "birefringence_at_long_wavelengths": 0.108, "birefringence_at_589_nm": 0.122, "abbe_number": 36, "onset_of_direct_absorption_at_1_per_μm_eV": 5.57, "onset_above_band_gap_eV": 0.47, "onset_of_direct_absorption_at_10_per_μm_eV": 5.88, "direct_absorption_at_589_nm_per_μm": 0, "efficiency_of_an_ideal_solar_cell_0.5_μm_thick_by_direct_absorption_percent": 0.0}, "structure": {"cell": {"a": 11.968, "b": 8.041, "c": 5.852, "beta": 101.68}, "sites": [["Rb", "4i", 0.3316, 0, 0.6763], ["Th", "2a", 0, 0, 0], ["Br", "8j", 0.108, 0.2626, 0.7874], ["F", "4i", 0.1424, 0, 0.2888]], "relaxed_in": "r²SCAN+rVV10", "starting_structure": "a calculated one from the Alexandria database"}, "ground_state": {"method": "r²SCAN+rVV10", "program": "dft", "energy_above_hull_meV_per_atom": 71, "magnetic_order": "none"}, "notes_on_the_results": {"notes": ["Every transition is moved up by 0.72 eV, which makes the least direct gap 5.33 eV, as in HSE06. The band gap in HSE06 is 5.10 eV, and without phonons nothing is absorbed between the two.", "The transition across r²SCAN+rVV10's least direct gap, at the zone-boundary point k = (0, 0, 0.5), is forbidden or nearly so: its Kane energy 2|p|²/m is under 0.01 eV. The first transition at that point whose mean Kane energy is 1 eV or more lies 0.83 eV higher.", "Some polarisation reaches 1 per μm at 5.52 eV, and at 5.68 eV all of them do, a spread of 0.17 eV. The first polarisation lies at 37° from a and the last at 46° from c, 88° apart.", "Up to 12 eV, the mean ε₂, smoothed by 0.1 eV, has 5 peaks, of which the lowest in energy and the most prominent are 2.2 at 6.2 eV, 2.4 at 6.8 eV, 4.3 at 9.1 eV and 4.3 at 9.9 eV."]}, "run_times": {"this_property": ["HSE06 single point with band energies (9 atoms, 30 k-points, bands at 4 k-points): 8 s on 16 vCPUs (Intel Xeon).", "r²SCAN+rVV10 single point with independent-particle optics (9 atoms, 64 k-points, 97 bands, k·p interpolation between the k-points): 59 s on 4 vCPUs (Intel Xeon).", "r²SCAN+rVV10 single point with independent-particle optics (9 atoms, 64 k-points, 1 k-point for the optics, 39 empty bands): 23 s on 4 vCPUs (Intel Xeon).", "Together these used 7.6 vCPU-minutes."]}}